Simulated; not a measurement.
{"material": "amorphous Bi₂₂Ta₁₇Te₆₁ oxide", "family": "optical oxide films and glasses", "design": {"base": "Te", "second": "Bi", "second_percent": 22, "third": "Ta", "third_percent": 17, "fourth": null, "fourth_percent": 0}, "nominal_atomic_percent": {"Bi": 7.39, "O": 66.39, "Ta": 5.71, "Te": 20.5}, "method": "One cell of this glass, which learned potentials quenched from the melt and DFT then relaxed. One cell's values scatter about the glass's. Springs kept the hot anions from pairing. So fast a quench leaves more disorder than a real glass has, and the composition may really crystallise or unmix. VASP then calculated the cells in r²SCAN+rVV10 at one k-point, without spin. A cell counts as relaxed if no force is over 0.15 eV/Å. A learned potential proposes how the ions follow a strain or a field, and directions in which it slides are pinned. That can leave one cell's modulus a fifth too high. The moduli are Voigt's averages, an upper bound. Neighbours are counted within 1.32 times the cation's usual distance to its three nearest anions, and their means are over the cations. The mean bond length averages each kind of bond's median. The formation energy is from the elements' crystals and molecules, whose runs had their own cutoff and k-meshes, with no correction. The electrons' responses are plain r²SCAN's. The spectrum is of independent electrons on a finer mesh, with the empty bands raised by HSE06's shift. Tauc's line is fitted where α is 30,000 to 200,000 per cm, and no gap is given where it ends well below the cells' lowest transitions. The index is at 633 nm, from ε∞ in a finite field, with that spectrum's dispersion.", "check_against_measurements": {"summary": "Against measurements on dense films and bulk glasses of oxides and oxynitrides, this method's mean error, and its root-mean-square error in a change, were: density 1% low and 5% (45 cases); Young's modulus 18% low and 21% (29 cases); index 1% high and 3% (34 cases); dielectric constant κ 3% low and 37% (76 cases); Tauc gap 13% low and 23% (31 cases, and 1 with no value). Over amorphous materials of all sorts, they were 1% high and 2% for 50 bond lengths, and 1% high and 13% for 53 coordination numbers. No formation energy or thermal conductivity was compared.", "properties": {"density": {"bar": "met", "least_change_taken_as_resolved": "12%"}, "Young's modulus": {"bar": "missed, with an error in a change of 21% (23% among films), against a bar of 11% and 64% for predicting no change", "least_change_taken_as_resolved": "26%"}, "refractive index": {"bar": "missed, with an error in a change of 4.1% among films, against a bar of 3.5% and 19% for predicting no change", "least_change_taken_as_resolved": "7%"}, "dielectric constant κ": {"bar": "missed, with an error in a change of 37% (45% among films), against a bar of 15% and 90% for predicting no change", "least_change_taken_as_resolved": "57%"}, "Tauc gap": {"bar": "missed, with an error in a change of 23%, against a bar of 9% and 39% for predicting no change", "least_change_taken_as_resolved": "26%"}, "mean bond length": {"bar": "missed, with an error in a change of 2.7% among films, against a bar of 2% and 22% for predicting no change", "least_change_taken_as_resolved": "4%"}, "mean coordination number": {"bar": "missed, with an error in a change of 13% (15% among films), against a bar of 10% and 69% for predicting no change", "least_change_taken_as_resolved": "17%"}}}, "atoms_in_the_cell": {"Bi": 8, "O": 67, "Ta": 6, "Te": 20}, "density_g_per_cm3": 6.829, "youngs_modulus_gpa": 64.739, "mean_coordination": 4.735, "mean_bond_length_angstrom": 2.063, "formation_energy_ev_per_atom": -1.599, "bulk_modulus_gpa": 44.986, "shear_modulus_gpa": 25.687, "failures": [], "structure_from_the_learned_potential": {"cubic_cell_side_angstrom": 11.521, "positions_angstrom": {"Bi": [[4.605, 9.315, 10.89], [10.573, 5.024, 1.811], [4.898, 4.923, 6.704], [9.754, 1.336, 4.29], [10.407, 4.542, 6.969], [4.456, 4.924, 2.876], [1.172, 2.633, 9.696], [9.915, 6.895, 9.93]], "O": [[6.529, 10.192, 10.837], [8.922, 7.418, 7.832], [4.454, 2.776, 6.62], [11.512, 5.69, 8.542], [11.058, 2.472, 7.943], [9.512, 6.838, 2.385], [2.126, 1.025, 2.884], [7.627, 0.006, 8.284], [1.644, 10.016, 5.967], [10.194, 6.303, 5.592], [4.64, 2.328, 10.599], [6.096, 0.929, 6.064], [11.214, 2.086, 1.817], [5.435, 5.841, 0.78], [3.648, 9.75, 4.586], [7.926, 8.861, 2.595], [1.033, 4.185, 0.813], [9.119, 1.122, 6.478], [3.203, 0.733, 5.355], [9.045, 3.572, 4.99], [2.808, 1.949, 8.5], [11.299, 8.399, 7.018], [9.04, 8.852, 0.114], [4.948, 7.488, 5.509], [1.126, 3.68, 3.598], [6.414, 1.089, 1.043], [7.679, 7.03, 10.039], [8.092, 11.375, 4.475], [1.409, 7.17, 10.182], [6.256, 9.735, 6.24], [2.184, 7.343, 5.436], [9.154, 0.341, 2.166], [1.781, 9.718, 8.568], [8.359, 2.531, 8.853], [6.155, 4.267, 4.968], [5.232, 6.373, 9.346], [0.723, 0.506, 9.478], [10.159, 8.786, 4.275], [9.239, 4.96, 9.052], [3.289, 4.841, 4.768], [9.003, 9.867, 6.565], [10.287, 2.425, 10.674], [8.805, 0.143, 10.916], [6.987, 5.552, 7.314], [3.798, 10.262, 1.239], [11.295, 11.225, 0.368], [2.71, 6.093, 2.43], [2.603, 4.798, 9.146], [3.444, 3.268, 1.9], [6.222, 6.817, 3.221], [5.546, 8.482, 1.215], [5.28, 3.779, 8.682], [7.341, 1.92, 3.219], [0.185, 0.225, 4.681], [6.936, 4.218, 10.729], [8.537, 2.742, 0.748], [9.649, 5.156, 11.462], [1.041, 4.698, 6.296], [2.084, 1.682, 0.164], [3.865, 11.348, 10.42], [7.753, 7.7, 5.383], [5.279, 0.18, 3.569], [7.846, 4.506, 2.636], [0.315, 6.669, 1.135], [2.508, 8.13, 0.716], [1.667, 9.808, 2.916], [10.921, 9.744, 9.49]], "Ta": [[10.064, 1.06, 0.652], [1.594, 2.72, 2.032], [8.772, 3.714, 10.36], [1.905, 11.248, 4.256], [9.644, 8.062, 5.967], [7.558, 11.123, 6.476]], "Te": [[5.089, 4.829, 10.453], [1.77, 6.338, 8.519], [2.032, 6.173, 0.518], [7.89, 4.989, 4.514], [9.796, 8.708, 2.353], [3.238, 8.832, 2.374], [1.487, 5.44, 4.616], [0.929, 10.418, 10.446], [6.863, 7.162, 1.431], [7.018, 11.48, 2.68], [3.931, 1.065, 0.348], [4.659, 1.923, 8.499], [3.276, 8.701, 6.118], [0.312, 10.16, 7.458], [9.624, 1.194, 8.352], [6.871, 2.925, 1.636], [8.314, 9.958, 10.261], [6.997, 7.19, 8.265], [4.81, 1.648, 4.881], [6.263, 8.568, 4.617]]}}, "structure_relaxed_by_dft": {"cubic_cell_side_angstrom": 11.577, "positions_angstrom": {"Bi": [[4.637, 9.374, 10.954], [10.652, 5.046, 1.81], [4.953, 4.948, 6.717], [9.808, 1.364, 4.298], [10.462, 4.571, 7.009], [4.49, 4.964, 2.894], [1.176, 2.628, 9.729], [9.959, 6.934, 9.98]], "O": [[6.562, 10.269, 10.971], [8.937, 7.465, 7.887], [4.488, 2.782, 6.633], [11.545, 5.782, 8.55], [11.112, 2.48, 7.983], [9.58, 6.869, 2.414], [2.155, 1.061, 2.91], [7.644, 0.008, 8.303], [1.644, 10.06, 5.991], [10.177, 6.328, 5.648], [4.631, 2.321, 10.619], [6.113, 0.926, 6.085], [11.293, 2.116, 1.806], [5.532, 5.788, 0.806], [3.65, 9.784, 4.607], [7.956, 8.868, 2.623], [1.045, 4.223, 0.802], [9.165, 1.127, 6.516], [3.252, 0.71, 5.365], [9.09, 3.608, 5.047], [2.823, 1.959, 8.511], [11.329, 8.448, 7.021], [9.075, 8.91, 0.115], [4.958, 7.542, 5.549], [1.15, 3.737, 3.594], [6.467, 1.137, 1.09], [7.717, 7.037, 10.097], [8.152, 11.454, 4.494], [1.387, 7.158, 10.252], [6.303, 9.791, 6.226], [2.197, 7.377, 5.475], [9.224, 0.39, 2.19], [1.729, 9.737, 8.59], [8.429, 2.548, 8.887], [6.214, 4.292, 4.997], [5.27, 6.366, 9.427], [0.713, 0.485, 9.513], [10.157, 8.819, 4.305], [9.283, 4.981, 9.1], [3.305, 4.893, 4.799], [9.033, 9.913, 6.592], [10.338, 2.435, 10.724], [8.832, 0.152, 11.007], [7.027, 5.578, 7.381], [3.877, 10.295, 1.26], [11.35, 11.29, 0.346], [2.75, 6.156, 2.44], [2.521, 4.775, 9.205], [3.46, 3.313, 1.88], [6.235, 6.822, 3.219], [5.544, 8.424, 1.181], [5.269, 3.795, 8.718], [7.399, 1.944, 3.248], [0.193, 0.211, 4.675], [6.958, 4.174, 10.759], [8.59, 2.778, 0.76], [9.697, 5.177, 11.507], [1.042, 4.741, 6.304], [2.099, 1.704, 0.169], [3.827, 11.39, 10.472], [7.754, 7.727, 5.42], [5.364, 0.167, 3.611], [7.918, 4.514, 2.688], [0.345, 6.706, 1.166], [2.533, 8.178, 0.715], [1.714, 9.884, 2.899], [10.931, 9.789, 9.528]], "Ta": [[10.131, 1.08, 0.65], [1.626, 2.755, 2.036], [8.823, 3.728, 10.414], [1.92, 11.307, 4.257], [9.644, 8.104, 6.006], [7.598, 11.194, 6.498]], "Te": [[5.131, 4.818, 10.518], [1.767, 6.348, 8.589], [2.049, 6.213, 0.536], [7.947, 5.016, 4.543], [9.817, 8.731, 2.389], [3.265, 8.874, 2.365], [1.509, 5.482, 4.641], [0.888, 10.449, 10.457], [6.891, 7.158, 1.441], [7.078, 11.572, 2.698], [3.929, 1.073, 0.308], [4.665, 1.948, 8.505], [3.271, 8.747, 6.134], [0.295, 10.197, 7.449], [9.678, 1.218, 8.377], [6.934, 2.947, 1.663], [8.334, 10.034, 10.355], [7.034, 7.208, 8.337], [4.843, 1.639, 4.9], [6.274, 8.599, 4.649]]}}, "run_times": ["melt and quench on the learned potential PET-MAD-S 1.6 (with VASP's single points, to correct its pressure), 6 runs (96 to 104 atoms): 5,717 to 9,347 s each on 4 vCPUs (AMD EPYC).", "r²SCAN+rVV10 relaxation in VASP, 6 runs (96 to 104 atoms): 329 to 1,152 s each on 16 vCPUs (AMD EPYC, Intel Xeon).", "r²SCAN response to a field in VASP, 3 runs (96 to 104 atoms): 2,274 to 3,383 s each on 16 vCPUs (AMD EPYC, Intel Xeon).", "r²SCAN response to a field in VASP (again, by damped steps, as the Born charges had missed their sum rule) (104 atoms): 2,085 s on 16 vCPUs (AMD EPYC).", "r²SCAN+rVV10 force constants in VASP, 3 runs (96 to 104 atoms): 545 to 767 s each on 16 vCPUs (AMD EPYC, Intel Xeon).", "r²SCAN+rVV10 elastic constants in VASP, 6 runs (96 to 104 atoms): 681 to 1,329 s each on 16 vCPUs (AMD EPYC, Intel Xeon).", "HSE06 levels in VASP, 4 runs (96 to 104 atoms): 156 to 289 s each on 16 vCPUs (AMD EPYC, Intel Xeon).", "r²SCAN optical spectrum in VASP, 4 runs (96 to 104 atoms): 531 to 1,034 s each on 16 vCPUs (AMD EPYC, Intel Xeon).", "r²SCAN response to a field in VASP, with no result: 4,148 s on 16 vCPUs (Intel Xeon).", "r²SCAN response to a field in VASP (again, by damped steps, as the Born charges had missed their sum rule), with no result: 4,474 s on 16 vCPUs (Intel Xeon)."]}